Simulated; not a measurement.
{"formula": "LaAg2BiO2Se2", "space_group": "P4mm", "property": "band gap", "method": {"name": "HSE06, without phonons or spin–orbit coupling, but for the values that name the coupling", "program": "dft", "known_error": "In our tests on 56 compounds of Tl, Pb or Bi, HSE06 without spin–orbit coupling missed the measured gap by 0.5 eV on average, and was usually too wide."}, "notes": ["The change that spin–orbit coupling makes to the gap is from HSE06 made self-consistent with it.", "In our tests on 16 gaps under 4 eV, HSE06 with the coupling was 0.2 eV narrower than measured on average, and it can be 1 eV narrower in an ionic crystal.", "The remaining notes are on the crystal's structure and ground state.", "The ground state's two gaps alone don't show whether spin–orbit coupling has inverted the bands."], "structure": {"cell": {"a": 4.066, "c": 9.49}, "sites": [["Ag", "2c", 0.5, 0, 0], ["La", "1a", 0, 0, 0.3693], ["Bi", "1b", 0.5, 0.5, 0.6255], ["O", "2c", 0.5, 0, 0.5044], ["Se", "1a", 0, 0, 0.8064], ["Se", "1b", 0.5, 0.5, 0.204]], "relaxed_in": "r²SCAN", "starting_structure": "a calculated one from the Open Quantum Materials Database"}, "values": {"band_gap_eV": 1.13, "gap_type": "indirect", "valence_top_at": "R", "conduction_bottom_at": "Z", "least_direct_gap_eV": 1.28, "least_direct_gap_at": "Z", "band_gap_with_spin_orbit_eV": 0.92, "least_direct_gap_with_spin_orbit_eV": 0.99}, "ground_state": {"method": "r²SCAN", "program": "dft", "energy_above_hull_meV_per_atom": 11, "band_gap_eV": 0.74, "band_gap_with_spin_orbit_eV": 0.54, "magnetic_order": "none"}, "run_times": {"this_property": ["HSE06 single point with band energies (8 atoms, 147 k-points, bands at 4 k-points): 34 s on 16 vCPUs (AMD EPYC).", "HSE06 single point (8 atoms, 147 k-points): 66 s on 16 vCPUs (AMD EPYC).", "HSE06+SOC single point with band energies (8 atoms, 147 k-points, bands at 2 k-points): 4.0 min on 32 vCPUs (AMD EPYC).", "Together these used 2.6 vCPU-hours."]}}